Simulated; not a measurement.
{"formula": "Lu3BiO3", "space_group": "C2/m", "property": "lattice thermal conductivity", "of": {"temperature_K": 600}, "method": {"name": "the phonons' Boltzmann equation with three-phonon, four-phonon and isotope scattering, and wave-like tunnelling between branches, on forces from r²SCAN", "program": "The DFT code, phono3py 4.13 and FourPhonon 1.3, with our own scripts for the force constants", "known_error": "In our tests near 300 K, some in PBEsol, crystals that were too anharmonic for this method or had imaginary modes came out at 0.3 to 4 times the measured value."}, "notes": ["The crystal is taken as perfectly ordered, and any mixing of its elements on one kind of site, as in a solid solution, would usually lower the conductivity, and greatly if their masses differ widely.", "An element's sites are numbered in the order in which the structure lists them.", "Wavevectors q are in the reciprocal axes of the conventional cell.", "The vibrations are calculated without spin–orbit coupling, which can shift them with such heavy atoms."], "caution": "Some of these results are doubtful; see the notes after them.", "structure": {"cell": {"a": 12.823, "b": 3.799, "c": 11.508, "beta": 118.26}, "sites": [["Lu", "4i", 0.1221, 0, 0.4412], ["Lu", "4i", 0.129, 0, 0.9038], ["Lu", "4i", 0.3454, 0, 0.7956], ["Bi", "4i", 0.3824, 0, 0.3198], ["O", "4i", 0.0618, 0, 0.1873], ["O", "4i", 0.3109, 0, 0.5927], ["O", "4i", 0.3372, 0, 0.9855]], "relaxed_in": "r²SCAN", "starting_structure": "a guess, made by putting other elements into another crystal's structure, and relaxing or resizing it with learned potentials"}, "values": {"conductivity_W_per_m_K": null}, "ground_state": {"method": "r²SCAN", "program": "dft", "energy_above_hull_meV_per_atom": 45, "magnetic_order": "none"}, "notes_on_the_results": {"notes": ["The conductivity isn't settled, since at 600 K the calculated widths of its phonons are on average 14.8% of their frequencies, and we trust this perturbation theory only up to 8%. Without four-phonon scattering, whose calculated rates are unsure once they are so high, the mean width would be 8.6%. The fitted force constants give no imaginary phonon.", "The solution itself came to 0.79 W/(m K), as a mean over directions. That and the figures below may be far off, and count as no values. In our tests, crystals that were too anharmonic mostly came out at 0.4 to 0.9 times their measured conductivities, but CuI at 4 times. The force constants were fitted to the forces in 100 randomly displaced supercells, without the long-range forces of Born charges, for which the crystal's gap in r²SCAN is too narrow.", "By direction, the solution came to 0.69 W/(m K) along a, 0.99 along b and 0.68 along c, and its principal values are 0.67, 0.71 and 0.99. The lowest lies 21° from c.", "The heat capacity is 2.26 MJ/(m³ K). In displacements as large as classical thermal motion's, the cubic forces are 24% of the harmonic ones. The strongest bonds set that figure, which says little of a loosely held atom. Over all the modes, most of which carry little heat, the phonons' widths are on average 14.8% of their frequencies, and would be 8.6% without four-phonon scattering. Four-phonon collisions make 28% of the scattering of those that carry the heat.", "Half of the heat is carried by phonons below 49 cm⁻¹, and nine tenths below 273, in a spectrum that reaches 558 and whose widest gap runs from 334 to 364. Half is carried by free paths of over 2.8 nm, in modes that hold 1.2% of the heat capacity. Half is carried by phonons that are faster than 1.9 km/s, and half by those that live longer than 2.0 ps. These medians follow whichever modes still carry the heat, so more scattering can raise them.", "By frequency, in steps of 50 cm⁻¹ from zero, the shares of the heat are 50, 23, 10, 5, 1, 2, 1, 2 and 3%, with 3% above 450. By branch, counted from the lowest at each wavevector, the first 6 carry 12, 24, 14, 5, 3 and 3%, and the other 36 together 39%.", "These are the 8 modes with the largest shares of the heat on this mesh of 650 wavevectors, each with its number of equivalent wavevectors, its frequency, speed and lifetime, and their joint share: branch 3 at q = (1/5, 0, 0), ×2, 24 cm⁻¹, 3.9 km/s, 12 ps, 3.4%; branch 2 at q = (0, 1/13, 0), ×2, 16 cm⁻¹, 2.3 km/s, 23 ps, 2.8%; branch 2 at q = (1/5, 0, 0), ×2, 13 cm⁻¹, 2.2 km/s, 25 ps, 2.3%; branch 2 at q = (1/5, 1/13, 0), ×4, 20 cm⁻¹, 2.1 km/s, 13 ps, 2.2%; branch 3 at q = (1/5, 0, −1/5), ×2, 25 cm⁻¹, 3.7 km/s, 7.7 ps, 2.1%; branch 3 at q = (0, 1/13, 0), ×2, 29 cm⁻¹, 4.2 km/s, 4.8 ps, 2.1%; branch 2 at q = (0, 1/13, 1/5), ×4, 20 cm⁻¹, 2.2 km/s, 9.6 ps, 1.7%; branch 1 at q = (0, 1/13, 0), ×2, 15 cm⁻¹, 2.1 km/s, 16 ps, 1.7%. The modes nearest Γ also stand for the longer waves that the mesh misses, so their shares, and those of the lowest frequencies, depend on the mesh. The four-phonon rates are sampled at random, so the lifetime and share of a mode that is scattered mostly that way can be far off.", "It would be 38% higher without four-phonon scattering, the same with one isotope of each element, and the same by relaxation times. Tunnelling between modes gives 42% of it, or 0.33 W/(m K), which is left out of the shares of the heat above. Our own correction for the longest sound waves, which phono3py's mesh samples poorly, gives 7% of the conductivity. In grains of 100 nm, whose walls scatter every phonon, it is 0.74 W/(m K), or 94% as much. That includes 0.33 W/(m K) of tunnelling, which was calculated again with the walls' scattering added to the modes' widths. Of the heat in those grains, tunnelling aside, half is carried below 62 cm⁻¹ and nine tenths below 288, and the lowest three branches carry 45%. With tunnelling, the conductivity within such a grain is 0.63 W/(m K) along a, 0.93 along b and 0.64 along c. Tunnelling isn't calculated again for the mean values without four-phonon scattering and with one isotope of each element, but is held at 0.33 W/(m K).", "By the fitted force constants, the lowest optical mode at Γ is 52 cm⁻¹, moving the atoms mostly along a, with 67% of its kinetic energy on Lu (35% on Lu3 and 31% on Lu2) and 30% on Bi; and the lowest mode of the waves that double the cell, at q = (0, 0, 1/2), is 29 cm⁻¹, moving the atoms mostly along b, with 56% of its kinetic energy on Lu (34% on Lu2 and 20% on Lu3) and 39% on Bi. Under 40 cm⁻¹ the fit can be off by tens of cm⁻¹, and can hide a weak instability. A mode can be low because its atoms are heavy, so these shares needn't show which atom is held most loosely.", "At 600 K its phonons are strongly damped. Heat then also shifts their frequencies, which is left out, and can change the value by a third or more.", "A separate calculation of its harmonic spectrum, by frozen waves, found no imaginary mode at its own wavevectors.", "The remaining notes are on the crystal's structure and ground state.", "In r²SCAN, a gap as narrow as this crystal's is often half the real one, or less."]}, "run_times": {"this_property": ["Drawing of randomly displaced supercells: 1 s on 4 vCPUs (Intel Xeon).", "r²SCAN single point, 104 runs: from 24 s (42 atoms, 3×3×3 k-mesh) to 2.3 min (70 atoms, 40 k-points) on 16 vCPUs, summing to 1.8 h.", "phono3py and FourPhonon, phonon Boltzmann transport with three-phonon scattering and randomly sampled four-phonon processes, after a fit of force constants to given forces (14 atoms, 650 three-phonon q-points): 6.4 min on 16 vCPUs (AMD EPYC).", "Together these used 31 vCPU-hours."]}}